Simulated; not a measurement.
{"what": "The passage of one Ca atom through monolayer h-BN with a four-atom hole (one N and its three neighbours).", "series": ["Metals through monolayer h-BN with a four-atom hole (one N and its three neighbours) (the metal changes)", "Ca through openings in monolayer h-BN (the opening changes)"], "method": "Plane-wave PAW DFT in our DFT code, with a smooth cutoff about 510 eV, Gaussian smearing of 0.01 eV, a dipole correction and a search for lower electronic states at each minimum and top. Structures, and every value that names no other method, are from r²SCAN+rVV10 on Γ alone, at its own lattice constant. The values of HSE06+rVV10, rev-vdW-DF2, RPBE are single points at those structures, and not their own minima or saddles. HSE06's rVV10 has our DFT code's own fitted damping. RPBE has no dispersion. The periodic cell is neutral, with one guest, and the sheet free-standing, with no substrate, metal film or field. Energies are static, with no zero-point or thermal terms, and with collinear spin and no spin–orbit coupling.", "search": "The learned potential PET-MAD-S 1.6 proposed the structures: it dropped the atom on up to ten spots of each face (or of one, where they're alike) and put it at 16 random places in the sheet, all within 3.1 Å of the defect's middle, and relaxed 1 way through, of which 1 had its minima relaxed in DFT. The minima and tops given here were then relaxed in r²SCAN+rVV10, with every atom free and the cell fixed, the tops by a climbing elastic band. The atom was also dropped into the widest channel in r²SCAN+rVV10 itself. The path is the lowest over all those hops, which may be joined through copies by symmetry. Hops that looked far lower than the highest weren't climbed. No path was tried on which the atom stays behind in place of one of the sheet's, so a lower route may exist.", "lab_check": "The barriers are unchecked, as we found no measured one for a metal's passage through a known opening. Against related measurements, mostly on supported sheets or bulk crystals, r²SCAN+rVV10 missed two of our marks. Taking a top under the free atom's energy plus 0.3 eV as passable, it gave 4 of 5 reported outcomes (3 of them inferred with DFT's help), but not the only one that was blocked, Au at bilayer silica. For K on graphene it gave a binding 46% (0.46 eV) stronger, and a height just over 7% lower, than those on graphite, against marks of 25% and 7%. It met our marks on 6 bond lengths in graphene's holes (1.2% off on average; 4 are EXAFS fits of N-doped carbon powders) and on adatoms' sites and magnetism (5 of 6 right, but not Co's site).", "known_errors": "The search can miss a lower path or minimum. A second one, with other random starts and twice the effort, moved 5 of 58 random cases' barriers by over 0.1 eV: one down by 0.4 eV (53%), and four up by 8 to 14%. Another learned potential led DFT to a barrier over 0.1 eV lower in 2 of 27 (by 4 to 5%), and to such a deeper minimum in 1 of 28 (by 7% of its binding). Cells about twice as large moved 10 barriers by 0.05 eV on average (1.5% of their mean, but 45% of the smallest), and their binding energies by up to 7%, though the cases that depend most on the k-mesh weren't among them. In 4 cases VASP, on the same structures, differed by up to 0.02 eV in the barrier (at most 8%) and up to 0.13 eV in the binding energy (29% of that one).", "definitions": "A minimum counts if the guest has pulled none of the sheet's atoms from its place and lies within 3.9 Å of the defect's axis, or else only where no other was found. A landing is the lowest such one that an atom dropped from that side relaxed into, which can lie within the sheet, or at which the proposed paths stopped at over 0.5 Å from the middle on that side, if the way from there has the same top. A barrier is the path's top over that landing, so it leaves out the energy to get away again afterwards. The binding energy is the free atom's and the empty sheet's, less that of the deepest minimum that counts, which needn't lie on the path. A height is over the sheet's middle plane, as that lies about the atom. The solid metal is fcc Ca.", "empty_sheet": {"cell": "B33N35", "unstrained_lattice_constant_A": 2.499, "faces_are_alike": true, "widest_straight_channel_radius_to_the_nuclei_A": 2.3, "buckling_A": 0.0, "cell_moment_muB": {"r²SCAN+rVV10": 0.0, "HSE06+rVV10": 0.0, "rev-vdW-DF2": 0.0, "RPBE": 0.0}, "highest_filled_and_lowest_empty_level_from_the_upper_vacuum_eV": {"r²SCAN+rVV10": [-5.93, -3.62], "HSE06+rVV10": [-6.51, -3.04]}, "about": "This is the lowest form that was found from starts near the plain cut. One whose atoms have hopped to other sites could be lower.", "largest_move_as_the_opening_relaxed_A": 0.48}, "free_atom_moment_muB": {"r²SCAN+rVV10": 0.0, "HSE06+rVV10": 0.0, "rev-vdW-DF2": 0.0, "RPBE": 0.0}, "outcome": "From above the atom relaxes as far as it does from below, so no barrier was found on the way in. What holds it back is the depth of its minimum. In r²SCAN+rVV10 the opening holds the atom 9.2 eV more tightly than the perfect sheet does, so getting away costs more than passing.", "energies": {"barrier_from_above_eV": {"r²SCAN+rVV10": 0.0}, "binding_energy_eV": {"r²SCAN+rVV10": 9.39, "HSE06+rVV10": 8.5, "rev-vdW-DF2": 7.98, "RPBE": 7.06}, "deepest_minimum_over_the_solid_metal_eV": {"r²SCAN+rVV10": -7.15}, "deepest_minimum_over_an_adatom_on_the_perfect_sheet_eV": {"r²SCAN+rVV10": -9.19, "HSE06+rVV10": -8.28, "rev-vdW-DF2": -7.77, "RPBE": -7.16}}, "agreement": {"binding_energy": "The 4 functionals span 2.33 eV (25% of r²SCAN+rVV10's value), and agree on the sign."}, "landing_from_above": {"height_A": 0.0, "nearest_neighbours_A": {"N": [2.51, 2.51, 2.51, 2.51, 2.51, 2.51], "B": [2.85, 2.85, 2.85]}, "guest_hirshfeld_moment_muB": 0.04, "guest_bader_charge_e": 1.63, "largest_move_of_a_sheet_atom_A": 0.44, "cell_moment_muB": {"r²SCAN+rVV10": 4.0, "HSE06+rVV10": 4.0, "rev-vdW-DF2": 4.0, "RPBE": 4.0}, "highest_filled_and_lowest_empty_level_from_the_upper_vacuum_eV": {"r²SCAN+rVV10": [-5.95, -5.54], "HSE06+rVV10": [-6.46, -5.69]}}, "structures": {"about": "Cartesian positions in Å, from r²SCAN+rVV10, of the guest and of 24 of the sheet's atoms about its way.", "cell": [[14.996, 0.0, 0.0], [-7.498, 12.987, 0.0], [0.0, 0.0, 14.0]], "empty": ["B -2.51 2.80 0.00", "N -1.40 1.83 0.00", "N -2.48 4.26 0.00", "B 1.17 -3.57 0.00", "N 0.89 -2.13 0.00", "N 2.29 0.29 0.00", "B 0.00 2.41 0.00", "N 1.40 1.83 0.00", "N 0.00 4.07 0.00", "B 2.09 -1.20 0.00", "N 3.52 -2.03 0.00", "B 3.68 0.77 0.00", "B 2.51 2.80 0.00", "N 3.78 2.18 0.00", "N 2.48 4.26 0.00", "N -4.93 0.02 0.00", "N -3.52 -2.03 0.00", "B -3.68 0.77 0.00", "N -2.29 0.29 0.00", "N -3.78 2.18 0.00", "B -1.17 -3.57 0.00", "N 0.00 -4.37 0.00", "B -2.09 -1.20 0.00", "N -0.89 -2.12 0.00"], "landing_from_above": ["Ca 0.00 0.00 0.00", "B -2.49 2.86 0.07", "N -1.25 2.17 0.17", "N -2.50 4.32 0.05", "B 1.23 -3.59 -0.07", "N 1.26 -2.17 -0.16", "N 2.51 0.00 0.17", "B 0.00 2.85 0.00", "N 1.25 2.17 -0.16", "N 0.00 4.32 0.00", "B 2.46 -1.42 0.00", "N 3.74 -2.16 0.00", "B 3.72 0.73 0.07", "B 2.49 2.86 -0.07", "N 3.75 2.17 0.00", "N 2.50 4.32 -0.05", "N -4.99 0.00 -0.06", "N -3.74 -2.16 0.00", "B -3.72 0.73 -0.08", "N -2.51 0.00 -0.17", "N -3.75 2.17 0.00", "B -1.23 -3.59 0.07", "N 0.00 -4.33 0.00", "B -2.46 -1.42 0.00", "N -1.26 -2.17 0.16"]}, "run_times": ["relaxation with r²SCAN+rVV10 in our DFT code (2 atoms): 4 s on 8 vCPUs (AMD EPYC).", "starting structures, relaxed by the learned potential PET-MAD-S 1.6 (68 atoms): 63 s on 4 vCPUs (AMD EPYC).", "r²SCAN+rVV10 relaxations in our DFT code, with searches for lower electronic states, 22 runs (68 to 69 atoms): 26 to 850 s each on 16 vCPUs (AMD EPYC, AMD EPYC 9755, Intel Xeon).", "a search for resting places and paths, by the learned potential PET-MAD-S 1.6 (69 atoms): 125 s on 8 vCPUs (Intel Xeon).", "single points in our DFT code, with searches for lower electronic states, by r²SCAN+rVV10, rev-vdW-DF2, RPBE, 3 runs (1 to 69 atoms): 54 to 689 s each on 16 vCPUs (AMD EPYC, Intel Xeon).", "HSE06+rVV10 single point in our DFT code, started from r²SCAN+rVV10's, with searches for lower electronic states (69 atoms): 46 s on one H100.", "HSE06+rVV10 single point in our DFT code, started from r²SCAN+rVV10's, with searches for lower electronic states, 2 runs (1 to 68 atoms): 16 to 23 s each on one H200.", "r²SCAN+rVV10 relaxation of the solid metal in our DFT code (1 atoms): 44 s on 8 vCPUs (AMD EPYC)."]}